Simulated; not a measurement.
{"formula": "ScIn2CrO6", "space_group": "R3", "property": "spontaneous polarisation and its reversal", "method": {"name": "r²SCAN+U (U = 1 eV on Cr), by the Berry phase along a path from a relaxed non-polar structure, at 0 K", "program": "The DFT code, with our own scripts for that structure, the path, the branch and the barrier", "known_error": "In our tests on 22 ferroelectric phases, the polarisation at 0 K was typically 28% from the one measured at finite temperature and usually too high, by half or more in all five with barriers under 5 meV per atom. At worst it was 6.6 times the measured one in SrBi₂Ta₂O₉ and 3.5 times in Sn₂P₂S₆, or 1.9 and 2.3 times other published values, which we took up only after seeing those misses. No measurement tests the barrier or the field."}, "notes": ["The polarisation is the change from the reference, a non-polar structure halfway to the reversed crystal, on the one branch that the Berry phase follows over 10 points of a path from there to the crystal, which are interpolated and not relaxed. It is the charge that this route carries, and one that moves other atoms, or turns whole molecules, can give another size or the opposite sign.", "The reference was relaxed with its symmetry held, and is given with its own axes, origin and order of sites.", "The shifts of the crystal's sites run from the reference to the crystal, and are measured from the mean of the O atoms.", "The ideal field comes from the path's steepest slope of the energy against the polarisation, with the whole crystal turning over at once. Real crystals switch at far lower fields, by moving the walls between domains, if they don't break down first.", "Of five far references that were found, DFT was given only the two that a learned potential, PET-OMat, chose after relaxing each itself. No value here is the potential's.", "References were sought only in the cell of the crystal's magnetic order. An antipolar order that needs a larger cell wasn't tried, and could lie far lower, even below the crystal.", "The remaining notes are on the crystal's structure and ground state.", "In our tests on oxides, the gap in r²SCAN with a U missed measured ones by 0.5 eV on average, and was about as often too wide as too narrow.", "r²SCAN+U can choose the wrong magnetic order, or give one to a crystal that really has none."], "caution": "Some of these results are doubtful; see the notes after them.", "structure": {"cell": {"a": 5.332, "c": 14.174}, "sites": [["Sc", "3a", 0, 0, 0], ["In", "3a", 0, 0, 0.2127], ["In", "3a", 0, 0, 0.7185], ["Cr", "3a", 0, 0, 0.5075], ["O", "9b", 0.0116, 0.6329, 0.7696], ["O", "9b", 0.0216, 0.3021, 0.5993]], "relaxed_in": "r²SCAN+U (U = 1 eV on Cr)", "starting_structure": "a calculated one from the Alexandria database"}, "values": {"spontaneous_polarisation_μC_per_cm2": 80.7, "switching_barrier_upper_bound_meV_per_atom": 95.1, "polar_well_depth_upper_bound_meV_per_atom": 50.5, "ideal_switching_field_upper_bound_MV_per_cm": 50.2, "its_components_along_the_axes_μC_per_cm2": {"c": -80.7}, "quanta_between_branches_μC_per_cm2": {"c": 195}, "shifts_along_the_polarisation_Å": {"Sc": 0.25, "In1": 0.21, "In2": 1.27, "Cr": 0.15, "O1": 0.1, "O2": -0.1}, "reference_band_gap_eV": 2.26, "reference_energy_above_the_crystal_meV_per_atom": 50.5, "reference_structure": {"space_group": "R-3", "cell": {"a": 5.355, "c": 14.441}, "sites": [["Sc", "3a", 0, 0, 0], ["In", "6c", 0, 0, 0.2098], ["Cr", "3b", 0, 0, 0.5], ["O", "18f", 0.0073, 0.3846, 0.7588]]}}, "ground_state": {"method": "r²SCAN+U", "program": "dft", "energy_above_hull_meV_per_atom": 54, "magnetic_order": "antiferromagnetic"}, "notes_on_the_results": {"notes": ["The path has a hump, 48% of the way from the crystal to the reference. It may be far smaller or absent on a better path, and another route could be easier. Without the hump, the barrier would be the reference's own height.", "The path has a gap at every point that was calculated.", "The search went on to far references, which take a large shear, or a shift of over 1.2 Å for some atom or 0.56 Å as a root mean square. Their paths' values are printed only for comparison, since a real crystal may well not switch by so long a route.", "A far one, in space group P-1, lies 344 meV per atom above the crystal. Its unrelaxed path's barrier is 448 meV per atom, and it carries 115 μC/cm².", "A far one, in space group P-1, lies 344 meV per atom above the crystal. Its unrelaxed path's barrier is 527 meV per atom, and it carries 115 μC/cm²."]}, "run_times": {"this_property": ["r²SCAN+U relaxation, 5 runs (20 atoms, spin-polarised): from 20 s (36 k-points, 8 steps) to 50 s (90 k-points, 8 steps) on 16 vCPUs, summing to 2.4 min.", "r²SCAN+U single point, 3 runs (20 atoms, 168 k-points, spin-polarised): 20 to 30 s each on 16 vCPUs, summing to 78 s.", "r²SCAN+U single point with band energies, 7 runs (20 atoms, 168 k-points, spin-polarised): from 22 s (bands at 15 k-points) to 79 s (bands at 275 k-points) on 16 vCPUs, summing to 5.1 min.", "r²SCAN+U single point with Berry-phase polarisation, 41 runs (20 atoms, 100 k-points, spin-polarised): 16 to 33 s each on 16 vCPUs, summing to 15 min.", "The learned potential PET-OMat, screening of polarisation-switching paths (20 atoms, 5 paths): 23 s on 4 vCPUs (Intel Xeon).", "Together these used 6.4 vCPU-hours."]}}